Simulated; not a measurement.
{"formula": "La3Ni4Si4", "space_group": "Immm", "property": "optical response and colour of a metal", "method": {"name": "r²SCAN", "program": "dft", "known_error": "In our tests on 21 metals, its reflectance near 633 nm missed the measured one by 4 percentage points in the median, but by 19 to 28 in copper, TiN and AuAl₂, and in an earlier test by 38 in VN."}, "notes": ["The spectrum is that of independent particles, without local fields or spin–orbit coupling. The free electrons' damping isn't calculated, but taken as 0.1 eV. The transitions between bands are smeared by 0.1 eV, and their lifetimes, which would smooth peaks and dips, are left out.", "A reflectance is a flat surface's at normal incidence, and the colour is that of its mirror reflection in daylight. They and ε are means over polarisations. The film is free-standing and has that mean ε, and the sunlight is AM1.5G. The sphere is far smaller than the wavelength, and a value for a range is a mean over photon energy.", "r²SCAN misplaces the f levels of La, so the transitions from or to them are unreliable.", "The lowest plasmon is taken as the first energy at which ε₁ rises through zero with an ε₂ under 2, or under 5 if that zero is sharp. The strongest peak of energy loss can lie far higher. Over 8 eV ε₁ often grazes zero, so the plasmon can be many eV wide, and another zero could have counted. Its energy hasn't been tested against measurement."], "values": {"unscreened_plasma_energy_of_free_electrons_eV": 3.28, "least_unscreened_plasma_energy_over_polarisations_eV": 2.77, "polarisation_of_plasmon_and_onset": "along a", "lowest_plasmon_eV": 14.54, "interband_onset_eV": null, "reflectance_percent": {"450 nm": 42, "550 nm": 43, "633 nm": 45, "650 nm": 46}, "permittivity_at_633_nm": {"ε1": 0.8, "ε2": 12}, "interband_ε2": {"0.5 eV": 61, "0.75 eV": 39, "1 eV": 30, "1.25 eV": 21, "1.5 eV": 15, "2 eV": 12, "3 eV": 11, "5 eV": 9.0}, "colour_CIELAB": {"L*": 72, "a*": 1, "b*": 2, "C*": 2}, "sunlight_absorbed_by_an_opaque_piece_percent": 47, "daylight_through_a_10_nm_film_percent": 35, "width_of_hyperbolic_range_eV": 0.0, "absorption_of_a_small_sphere_in_water_um2_per_um3": {"400 to 700 nm": 19, "700 to 1350 nm": 7.6}, "mean_interband_ε2_from_800_to_2500_nm": 31}, "structure": {"cell": {"a": 4.103, "b": 4.214, "c": 23.509}, "sites": [["La", "2a", 0, 0, 0], ["La", "4j", 0.5, 0, 0.1501], ["Ni", "4i", 0, 0, 0.2482], ["Ni", "4j", 0.5, 0, 0.3995], ["Si", "4i", 0, 0, 0.4477], ["Si", "4j", 0.5, 0, 0.2982]], "relaxed_in": "r²SCAN", "starting_structure": "a calculated one from the Materials Project"}, "ground_state": {"method": "r²SCAN", "program": "dft", "energy_above_hull_meV_per_atom": 11, "magnetic_order": "none"}, "notes_on_the_results": {"notes": ["The free electrons' plasma energy is 3.28 eV (3.6 along a, 3.4 along b and 2.8 along c). The plasmon is given for light polarised along a, where the crystal conducts best. That polarisation's ε₁ first rises through zero at 1.86 eV, but with an ε₂ of 12 that is too damped to count as a plasmon. The lowest zero that is sharp, or has little loss, is the plasmon at 14.54 eV.", "Up to 8 eV, the mean ε₂ of the transitions between bands has a local peak of 9.8 at 4.6 eV. For light polarised along a, the ε₂ of the transitions between bands is already over 1 at 0.3 eV, the lowest energy that is looked at, so no onset is given. A clear window, in which it stays under 1 just above the plasmon, is looked for only where the plasmon lies under 5 eV.", "At 633 nm, by axis, ε is 0.76 + 12i along a, 3.4 + 13i along b and −1.8 + 12i along c. Depending on the polarisation, it reflects 44% along a, 42% along b and 49% along c, a contrast of 7 points.", "The absorption of a small sphere of it in water has no strong, clear peak between 0.5 and 5 eV, but rises to 47 μm² per μm³ by 5 eV. The sphere's plasmon needs ε₁ near −3.5 and a small ε₂.", "From 1.31 eV to 2.31 eV, ε₁ is negative for one polarisation and positive for another, and that is the widest of several such stretches. But to count as hyperbolic it has to be larger in size than ε₂ in both, and no such range is 0.05 eV wide. Within that stretch it comes nearest at 1.48 eV, where ε is −4.4 + 16i along a, 4.1 + 15i along b and −12 + 16i along c."]}, "run_times": {"this_property": ["r²SCAN single point with independent-particle optics (11 atoms, 288 k-points, 116 empty bands): 57 min on 4 vCPUs (AMD EPYC)."]}}